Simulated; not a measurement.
{"formula": "Ca2MgNi4Sb3", "space_group": "P-4m2", "property": "Mössbauer parameters", "of": {"nucleus": "121Sb"}, "method": {"name": "r²SCAN", "program": "dft", "known_error": "In our tests its isomer shifts missed 16 measured ones by 0.5 mm/s on average, and its quadrupole couplings missed 83 measured ones of various elements, three of them Sb's, by 10% in the median."}, "notes": ["The parameters are for atoms at rest. Velocities are for the γ ray of 37.13 keV. The coupling is eQVzz, for the ground level's tabulated quadrupole moment Q of −543 mb (Stone, IAEA, INDC(NDS)-0833, 2021). A site's number counts its element's sites in the structure's order.", "The isomer shift is against InSb, from the density at the nucleus by a straight line that is fitted to the measured shifts of 16 sites. In our tests that line put InSb itself at +0.47 mm/s, and not at zero. How well it ranks similar crystals hasn't been tested.", "Spin–orbit coupling is left out, which can move the gradients at and beside Sb. In our tests it moved some heavy elements' by next to nothing, and Bi's in Bi₂Se₃ by over half."], "caution": "Some of these results are doubtful; see the notes after them.", "values": {"sites": {"Sb1": {"isomer_shift_mm_per_s": 2.33, "quadrupole_coupling_mm_per_s": null}, "Sb2": {"isomer_shift_mm_per_s": 2.1, "quadrupole_coupling_mm_per_s": 0.46, "Vzz_1e21_V_per_m2": -1.05, "asymmetry": 0.72, "Vzz_axis": "along c (towards a neighbouring Ni)"}}, "mean_isomer_shift_mm_per_s": 2.18}, "structure": {"cell": {"a": 4.295, "c": 10.356}, "sites": [["Ca", "2g", 0, 0.5, 0.26], ["Mg", "1a", 0, 0, 0], ["Ni", "1c", 0.5, 0.5, 0.5], ["Ni", "1d", 0, 0, 0.5], ["Ni", "2g", 0, 0.5, 0.8669], ["Sb", "1b", 0.5, 0.5, 0], ["Sb", "2g", 0, 0.5, 0.6298]], "relaxed_in": "r²SCAN", "starting_structure": "a calculated one from the Alexandria database"}, "ground_state": {"method": "r²SCAN", "program": "dft", "energy_above_hull_meV_per_atom": 52, "magnetic_order": "none"}, "notes_on_the_results": {"notes": ["At Sb1 the calculation gives a quadrupole coupling eQVzz of −0.02 mm/s, from Vzz = +0.055 along c and η = 0 (a coarser mesh of k-points changes it by 0.05 mm/s), with Vzz in 10²¹ V/m². The mesh changes the quadrupole coupling by more than its size, so it isn't given as a value.", "At Sb2, a coarser mesh of k-points changes the quadrupole coupling by 0.02 mm/s.", "By Löwdin's projections, Sb1's valence shell holds 1.63 s and 4.15 p electrons, of which the p orbital along the axis of Vzz holds 1.34 electrons, and the two across it 1.41 each on average; Sb2's valence shell holds 1.57 s and 3.89 p electrons, of which the p orbital along the axis of Vzz holds 1.27 electrons, and the two across it 1.31 each on average. These counts move charge from anions to cations, so they compare only between sites with like neighbours, and to about 0.03 electron. In our tests an imbalance of under 0.2 electron followed the gradient poorly. In a few test crystals an s electron was worth about −19 mm/s of shift, and a p electron +1."]}, "run_times": {"this_property": ["r²SCAN single point with electric field gradients (10 atoms, 2,048 k-points): 37 s on 16 vCPUs (AMD EPYC).", "r²SCAN single point with electric field gradients (10 atoms, 968 k-points): 70 s on 4 vCPUs (AMD EPYC).", "r²SCAN single point (10 atoms, 486 k-points): 73 s on 4 vCPUs (AMD EPYC).", "Together these used 19 vCPU-minutes."]}}